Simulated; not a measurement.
{"formula": "NaSrAg2Te4", "space_group": "I4mm", "property": "optical response and colour of a metal", "method": {"name": "r²SCAN+rVV10", "program": "dft", "known_error": "In our tests on 21 metals, its reflectance near 633 nm missed the measured one by 4 percentage points in the median, but by 19 to 28 in copper, TiN and AuAl₂, and in an earlier test by 38 in VN."}, "notes": ["The spectrum is that of independent particles, without local fields or spin–orbit coupling. The free electrons' damping isn't calculated, but taken as 0.1 eV. The transitions between bands are smeared by 0.1 eV, and their lifetimes, which would smooth peaks and dips, are left out.", "r²SCAN+rVV10 puts the filled d bands of Ag too high, so any transitions from them begin too low, in a true metal by some tenths of an eV.", "The lowest plasmon is taken as the first energy at which ε₁ rises through zero with an ε₂ under 2, or under 5 if that zero is sharp. The strongest peak of energy loss can lie far higher."], "values": {"unscreened_plasma_energy_of_free_electrons_eV": 4.54, "least_unscreened_plasma_energy_over_polarisations_eV": 0.16, "polarisation_of_plasmon_and_onset": "across c", "lowest_plasmon_eV": 2.14, "interband_onset_eV": null, "width_of_clear_window_above_plasmon_eV": 0.0, "reflectance_percent": {"450 nm": 20, "550 nm": 18, "633 nm": 46, "650 nm": 50}, "permittivity_at_633_nm": {"ε1": 1.6, "ε2": 1.2}, "dip_in_reflectance": {"wavelength_nm": 550, "reflectance_percent": 18}, "interband_ε2": {"0.5 eV": 21, "0.75 eV": 5.7, "1 eV": 2.6, "1.25 eV": 1.5, "1.5 eV": 0.99, "2 eV": 0.9, "3 eV": 3.6, "5 eV": 9.3}, "colour_CIELAB": {"L*": 55, "a*": 23, "b*": 5, "C*": 23}, "sunlight_absorbed_by_an_opaque_piece_percent": 50, "daylight_through_a_10_nm_film_percent": 73, "width_of_hyperbolic_range_eV": 1.71, "absorption_of_a_small_sphere_in_water_um2_per_um3": {"400 to 700 nm": 22, "700 to 1350 nm": 7.6}, "mean_interband_ε2_from_800_to_2500_nm": 4.6}, "structure": {"cell": {"a": 4.424, "c": 22.753}, "sites": [["Na", "2a", 0, 0, 0], ["Ag", "4b", 0, 0.5, 0.1227], ["Sr", "2a", 0, 0, 0.7593], ["Te", "2a", 0, 0, 0.2091], ["Te", "2a", 0, 0, 0.544], ["Te", "4b", 0, 0.5, 0.3773]], "relaxed_in": "r²SCAN+rVV10", "starting_structure": "a calculated one, made by putting other elements into a structure from the Materials Project or the Crystallography Open Database and relaxing it with the learned potential PET-OMat"}, "ground_state": {"method": "r²SCAN+rVV10", "program": "dft", "energy_above_hull_meV_per_atom": 9, "magnetic_order": "none"}, "notes_on_the_results": {"notes": ["A reflectance is a flat surface's at normal incidence, and the colour is that of its mirror reflection in daylight. They and ε are means over polarisations. The film is free-standing, and the sunlight is AM1.5G. The sphere is far smaller than the wavelength, and a value for a range is a mean over photon energy. The dip is the lowest clear local minimum from 390 to 750 nm, and its place is only rough.", "The crystal is so anisotropic that the film is calculated from the whole tensor of ε, and not from its mean. The film's value is the daylight that passes through flat grains which are much wider than the wavelength, averaged over all their orientations, for unpolarised light that falls face on. A single crystal 10 nm thick would pass 68 to 80%, depending on its orientation. A film whose grains are far smaller than its thickness would pass 74%, by Bruggeman's effective medium. We haven't tested either model of the grains against a measured film, and grains of a size between them can give a value outside both.", "The free electrons' plasma energy is 4.54 eV (5.6 across c and 0.2 along c). The plasmon is given for light polarised across c, where the crystal conducts best. With the transitions between bands, the lowest plasmon lies at 2.14 eV, where that polarisation's ε₁ rises through zero and ε₂, with the free electrons' part, is 1.7. By axis, the lowest plasmons are: 2.14 eV across c and none under 8 eV (a zero at 5.22 eV is too damped) along c.", "Up to 8 eV, the mean ε₂ of the transitions between bands has a local peak of 11 at 4.5 eV. For light polarised across c, the ε₂ of the transitions between bands is already over 1 at 0.3 eV, the lowest energy that is looked at, so no onset is given. It is over 1 at the plasmon, so no clear window, in which it would stay under 1, opens there.", "At 633 nm, by axis, ε is −2.2 + 1.7i across c and 9.3 + 0.28i along c. Depending on the polarisation, it reflects 56% across c and 26% along c, a contrast of 30 points.", "Between 0.5 and 5 eV, a small sphere of it in water absorbs with its most prominent peak at 1.84 eV, where its cross-section for each volume is 76 μm² per μm³ and ε is −3.5 + 1.7i for the polarisation that absorbs most. The sphere's plasmon needs ε₁ near −3.5 and a small ε₂.", "From 0.3 eV, the lowest energy that is looked at, to 2.01 eV the crystal is hyperbolic: ε₁ is negative for one polarisation and positive for another, and in both larger in size than ε₂. The loss matters least at 1.20 eV, where ε is −20 + 4.0i across c and 8.1 + 0.40i along c. Its upper end is set by the negative ε₁, and just beyond it ε is −1.5 + 1.6i across c."]}, "run_times": {"this_property": ["r²SCAN+rVV10 single point with independent-particle optics (8 atoms, 256 k-points, 128-point k-mesh for the optics, 128 bands, k·p interpolation between the k-points): 83 s on 4 vCPUs (AMD EPYC)."]}}